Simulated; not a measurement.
{"formula": "SrPt2GeSb", "space_group": "P2_1/m", "property": "optical response and colour of a metal", "method": {"name": "r²SCAN", "program": "dft", "known_error": "In our tests on 21 metals, its reflectance near 633 nm missed the measured one by 4 percentage points in the median, but by 19 to 28 in copper, TiN and AuAl₂, and in an earlier test by 38 in VN."}, "notes": ["The spectrum is that of independent particles, without local fields or spin–orbit coupling. The free electrons' damping isn't calculated, but taken as 0.1 eV. The transitions between bands are smeared by 0.1 eV, and their lifetimes, which would smooth peaks and dips, are left out.", "A reflectance is a flat surface's at normal incidence, and the colour is that of its mirror reflection in daylight. They and ε are means over polarisations. The film is free-standing and has that mean ε, and the sunlight is AM1.5G. The sphere is far smaller than the wavelength, and a value for a range is a mean over photon energy.", "The lowest plasmon is taken as the first energy at which ε₁ rises through zero with an ε₂ under 2, or under 5 if that zero is sharp. The strongest peak of energy loss can lie far higher. Over 8 eV ε₁ often grazes zero, so the plasmon can be many eV wide, and another zero could have counted. Its energy hasn't been tested against measurement."], "structure": {"cell": {"a": 4.587, "b": 4.54, "c": 10.332, "beta": 91.96}, "sites": [["Sr", "2e", 0.2386, 0.25, 0.2608], ["Pt", "2e", 0.2593, 0.25, 0.6075], ["Pt", "2e", 0.8027, 0.25, 0.0035], ["Ge", "2e", 0.7522, 0.25, 0.4998], ["Sb", "2e", 0.2895, 0.25, 0.8672]], "relaxed_in": "r²SCAN", "starting_structure": "a calculated one from the Open Quantum Materials Database"}, "values": {"unscreened_plasma_energy_of_free_electrons_eV": 4.61, "least_unscreened_plasma_energy_over_polarisations_eV": 3.13, "polarisation_of_plasmon_and_onset": "in the direction in which the crystal conducts best", "lowest_plasmon_eV": 13.28, "interband_onset_eV": null, "reflectance_percent": {"450 nm": 42, "550 nm": 55, "633 nm": 60, "650 nm": 61}, "permittivity_at_633_nm": {"ε1": -6.5, "ε2": 12}, "interband_ε2": {"0.5 eV": 55, "0.75 eV": 41, "1 eV": 31, "1.25 eV": 23, "1.5 eV": 20, "2 eV": 11, "3 eV": 5.8, "5 eV": 7.6}, "plasmonic_quality_−ε1/ε2_at_633_nm": 0.54, "colour_CIELAB": {"L*": 79, "a*": 0, "b*": 13, "C*": 13}, "sunlight_absorbed_by_an_opaque_piece_percent": 40, "daylight_through_a_10_nm_film_percent": 39, "width_of_hyperbolic_range_eV": 0.0, "absorption_of_a_small_sphere_in_water_um2_per_um3": {"400 to 700 nm": 28, "700 to 1350 nm": 5.9}, "mean_interband_ε2_from_800_to_2500_nm": 33}, "ground_state": {"method": "r²SCAN", "program": "dft", "energy_above_hull_meV_per_atom": 0, "magnetic_order": "none"}, "notes_on_the_results": {"notes": ["The free electrons' plasma energy is 4.61 eV (5.3 along b, 5.1 at 7° from a and 3.1 nearly perpendicular to the ab plane). The plasmon is given for light polarised in the direction in which the crystal conducts best. That polarisation's ε₁ first rises through zero at 3.12 eV, but with an ε₂ of 5.9 that is too damped to count as a plasmon. The lowest zero that is sharp, or has little loss, is the plasmon at 13.28 eV.", "Up to 8 eV, the mean ε₂ of the transitions between bands has a local peak of 7.8 at 4.8 eV. For light polarised in the direction in which the crystal conducts best, the ε₂ of the transitions between bands is already over 1 at 0.3 eV, the lowest energy that is looked at, so no onset is given. A clear window, in which it stays under 1 just above the plasmon, is looked for only where the plasmon lies under 5 eV.", "At 633 nm, by axis, ε is −11 + 10i at 6° from c, −4.6 + 10i along b and −4.0 + 15i nearly perpendicular to the bc plane. Depending on the polarisation, the reflectance runs from 54 to 69%, a contrast of 15 points.", "The absorption of a small sphere of it in water has no strong, clear peak between 0.5 and 5 eV. The sphere's plasmon needs ε₁ near −3.5 and a small ε₂.", "From 5.71 eV to 6.71 eV, ε₁ is negative for one polarisation and positive for another, and that is the widest of several such stretches. But to count as hyperbolic it has to be larger in size than ε₂ in both, and no such range is 0.05 eV wide. Within that stretch it comes nearest at 5.88 eV, where ε is −0.49 + 6.4i at 42° from c and 0.85 + 6.7i along b."]}, "run_times": {"this_property": ["r²SCAN single point with independent-particle optics (10 atoms, 294 k-points, 147-point k-mesh for the optics, 170 bands, k·p interpolation between the k-points): 56 s on 16 vCPUs (AMD EPYC)."]}}